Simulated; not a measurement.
{"formula": "Si2Se3S", "space_group": "Cm", "property": "Seebeck coefficient against doping and temperature", "of": {"carriers": "electrons"}, "method": {"name": "Boltzmann equation at a constant relaxation time, on HSE06's bands with spin–orbit coupling, as our own script fitted them to its levels and r²SCAN's", "program": "The DFT code and BoltzTraP2 26.3.1"}, "notes": ["BoltzTraP2 interpolated the bands from 316 k-points that symmetry leaves distinct, and misses further points near the edges by about 1 meV.", "Each mass is that of one parabolic band with as many electrons and the same conductivity or Seebeck coefficient.", "The values without an axis are for grains of all orientations side by side. In so low a symmetry the axes are the conductivity's principal ones, which are found anew at each doping and temperature.", "While one sign of carrier conducts, the coefficient depends on how the relaxation time changes with energy, and not on its length. The second set of values has scattering in proportion to the density of states, which in doped crystals missed measurements by more, nearly always falling short, and sometimes had the wrong sign.", "The highest power factor is sought among the dopings of 10¹⁷ to 10²¹ per cm³ that give the coefficient the carriers' own sign, and leave the Fermi level within 0.5 eV of the gap.", "Doping only moves the Fermi level in the static crystal's bands, which is crude at 10²¹ per cm³. Phonon drag and polarons are left out, and whether the crystal can be so doped or so heated isn't calculated.", "The remaining notes are on the crystal's structure and ground state.", "The gap in r²SCAN+rVV10 is typically 20 to 30% too narrow, by our tests."], "caution": "Some of these results are doubtful; see the notes after them.", "values": {"net_doping_per_cm3": [1e+18, 1e+19, 1e+20, 1e+21], "seebeck_coefficient_microvolt_per_K": {"300 K": [-485, -290, -116, -32], "600 K": [-574, -377, -189, -64], "900 K": [-631, -433, -242, -95]}, "seebeck_coefficient_with_scattering_by_density_of_states_microvolt_per_K": {"300 K": [-440, -247, -83, -7], "600 K": [-526, -329, -144, -16], "900 K": [-574, -377, -185, -31]}, "seebeck_coefficient_by_axis_microvolt_per_K": {"best conducting": {"300 K": [-482, -286, -113, -30], "600 K": [-571, -374, -186, -60], "900 K": [-626, -429, -237, -90]}, "second": {"300 K": [-483, -287, -112, -24], "600 K": [-567, -370, -181, -50], "900 K": [-618, -420, -227, -75]}, "third": {"300 K": [-513, -316, -137, -47], "600 K": [-610, -412, -222, -93], "900 K": [-675, -477, -284, -131]}}, "conductivity_over_relaxation_time_1e18_per_ohm_m_s": {"300 K": [0.037, 0.37, 3.6, 30], "600 K": [0.035, 0.35, 3.4, 29], "900 K": [0.033, 0.33, 3.3, 28]}, "conductivity_over_relaxation_time_by_axis_1e18_per_ohm_m_s": {"best conducting": {"300 K": [0.055, 0.55, 5.2, 41], "600 K": [0.051, 0.51, 4.9, 40], "900 K": [0.048, 0.48, 4.6, 37]}, "second": {"300 K": [0.044, 0.44, 4.2, 28], "600 K": [0.041, 0.4, 3.9, 27], "900 K": [0.037, 0.36, 3.5, 25]}, "third": {"300 K": [0.011, 0.12, 1.3, 20], "600 K": [0.014, 0.14, 1.5, 20], "900 K": [0.016, 0.16, 1.7, 20]}}, "fermi_level_above_the_conduction_band_bottom_eV": {"300 K": [-0.08, -0.02, 0.07, 0.35], "600 K": [-0.22, -0.1, 0.04, 0.33], "900 K": [-0.38, -0.2, 0.0, 0.31]}, "conductivity_mass_in_electron_masses": {"300 K": [0.76, 0.76, 0.79, 0.95], "600 K": [0.8, 0.8, 0.82, 0.97], "900 K": [0.84, 0.85, 0.86, 1.0]}, "seebeck_mass_in_electron_masses": {"300 K": [0.94, 0.94, 0.93, 1.1], "600 K": [0.94, 0.94, 0.94, 1.1], "900 K": [0.97, 0.97, 0.98, 1.1]}, "highest_power_factor_over_relaxation_time_1e10_W_per_m_K2_s": {"300 K": 4.9, "600 K": 13, "900 K": 25}, "doping_at_that_power_factor_per_cm3": {"300 K": 7e+19, "600 K": 2e+20, "900 K": 7e+20}, "seebeck_coefficient_at_that_power_factor_microvolt_per_K": {"300 K": -136, "600 K": -133, "900 K": -111}, "gap_of_these_bands_eV": 2.89}, "structure": {"cell": {"a": 11.293, "b": 5.759, "c": 5.856, "beta": 121.02}, "sites": [["Si", "4b", 0, 0.2467, 0], ["Se", "2a", 0.1249, 0, 0.3472], ["Se", "2a", 0.3727, 0, 0.0863], ["Se", "2a", 0.6225, 0, 0.9012], ["S", "2a", 0.8865, 0, 0.6876]], "relaxed_in": "r²SCAN+rVV10", "starting_structure": "a calculated one from the Open Quantum Materials Database"}, "ground_state": {"method": "r²SCAN+rVV10", "program": "dft", "energy_above_hull_meV_per_atom": 17, "magnetic_order": "none"}, "notes_on_the_results": {"notes": ["The bands are r²SCAN's, corrected by a fit to HSE06's own levels at 61 k-points. Near the edges the fit misses a point that is left out of it by about 1 meV, on average.", "The bands have a gap of 2.89 eV, against a gap of 2.28 eV in r²SCAN with spin–orbit coupling.", "Within 0.3 eV of their bottom, the conduction bands have minima at the zone-boundary point k = (1, 0, 0) (one valley). Here k is in the reciprocal axes of the conventional cell. Valleys with a barrier of under 15 meV between them count as one."], "on_the_method": {"known_error": "In our only tests with gaps over 1 eV in r²SCAN, on three oxides and TiCoSb, whose gaps reach 2.2 eV, it fell short of all 14 measured coefficients, typically by a third."}}, "run_times": {"this_property": ["r²SCAN single point, 2 runs (6 atoms): 9 s (60 k-points) and 13 s (245 k-points) on 4 vCPUs (AMD EPYC).", "r²SCAN single point with band energies, 2 runs (6 atoms, 60 k-points): 8 s (bands at 15 k-points) and 16 s (bands at 118 k-points) on 4 vCPUs (AMD EPYC).", "r²SCAN+SOC single point with band energies, 4 runs (6 atoms, 60 k-points): from 14 s (bands at 58 k-points) to 26 s (bands at 117 k-points) on 16 vCPUs (AMD EPYC), summing to 74 s.", "r²SCAN+SOC single point with band energies (6 atoms, 60 k-points, bands at 13 k-points): 18 s on 4 vCPUs (AMD EPYC).", "Gaussian-process model of a hybrid's correction to the bands, 3 runs: 1 s each on 4 vCPUs (Intel Xeon), summing to 3 s.", "HSE06+SOC single point with band energies, 2 runs (6 atoms, 32 k-points, light settings): 1.9 min (bands at 20 k-points) and 2.9 min (bands at 28 k-points) on 16 vCPUs (AMD EPYC).", "BoltzTraP2, band interpolation and Boltzmann transport (6 atoms, 10 bands, 316 irreducible k-points): 6 s on 4 vCPUs (Intel Xeon).", "BoltzTraP2, band interpolation and search for valleys (6 atoms, 10 bands, 316 irreducible k-points): 3 s on 4 vCPUs (Intel Xeon).", "Together these used 1.7 vCPU-hours."]}}